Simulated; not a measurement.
{"formula": "Cu3Mo2O10", "space_group": "P2_1/c", "property": "band gap", "method": {"name": "HSE06, without phonons or spin–orbit coupling", "program": "dft", "known_error": "We have no test on such magnets, and in our tests on 44 magnetic insulators of 3d metals HSE06 missed the measured gap by 0.7 eV on average."}, "notes": ["The least direct gap is taken within one spin.", "HSE06 can hold up moments and open a false gap in a compound of more than divalent copper that is really a metal.", "Coordinates of k are in the reciprocal axes of the conventional cell.", "The remaining notes are on the crystal's structure and ground state.", "r²SCAN can choose the wrong magnetic order, or give one to a crystal that really has none."], "caution": "The crystal's structure or ground state is in some doubt; see the notes after the results.", "values": {"band_gap_eV": 0.9, "gap_type": "indirect", "valence_top_at": "Γ", "conduction_bottom_at": "zone-boundary point k = (0.5, 0, 0)", "least_direct_gap_eV": 1.27, "least_direct_gap_at": "zone-boundary point k = (0.5, 0, 0)", "sizes_of_the_largest_moments_within_atomic_spheres_μB": {"Cu": 0.49}}, "structure": {"cell": {"a": 5.393, "b": 13.6, "c": 7.559, "beta": 131.73}, "sites": [["Cu", "2a", 0, 0, 0], ["Cu", "4e", 0.3392, 0.0702, 0.5388], ["Mo", "4e", 0.4766, 0.6535, 0.4266], ["O", "4e", 0.0961, 0.6141, 0.1485], ["O", "4e", 0.1831, 0.1229, 0.056], ["O", "4e", 0.2476, 0.5181, 0.8154], ["O", "4e", 0.4696, 0.0928, 0.8413], ["O", "4e", 0.4779, 0.7213, 0.9566]], "relaxed_in": "r²SCAN", "starting_structure": "a calculated one from the Alexandria database"}, "ground_state": {"method": "r²SCAN", "program": "dft", "energy_above_hull_meV_per_atom": 65, "band_gap_eV": 0.33, "magnetic_order": "ferromagnetic", "kind_of_order_is_decided_in_this_method": false}, "notes_on_the_results": {"notes": ["Both edges belong to the majority spin.", "The remaining notes are on the crystal's structure and ground state.", "The magnetic order is undecided, since the lowest states are too close to rank with confidence.", "The gap depends on the order: in r²SCAN and on the same k-points, another state, with opposed spins and no net moment, has a gap that is 0.15 eV wider."]}, "run_times": {"this_property": ["HSE06 single point with band energies (30 atoms, 16 k-points, bands at 5 k-points, spin-polarised): 2.1 min on 16 vCPUs (AMD EPYC).", "PBEsol+U single point, 2 runs (30 atoms, 8 k-points, spin-polarised): 15 to 17 s each on 4 vCPUs (AMD EPYC).", "PBEsol+U search for the lowest filling of the orbitals (30 atoms, 8 k-points, spin-polarised, light settings): 8.8 min on 4 vCPUs (AMD EPYC).", "HSE06 single point with band energies (30 atoms, 16 k-points, bands at 5 k-points, spin-polarised): 13 min on 16 vCPUs (AMD EPYC).", "Together these used 4.6 vCPU-hours."]}}